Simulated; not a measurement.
{"formula": "BiMnWO6", "space_group": "Cc", "property": "lattice thermal conductivity", "of": {"temperature_K": 300}, "method": {"name": "the phonons' Boltzmann equation with three-phonon, four-phonon and isotope scattering but none by spins, and wave-like tunnelling between branches, on forces from r²SCAN+U", "program": "The DFT code, phono3py 4.13 and FourPhonon 1.3, with our own scripts for the force constants", "known_error": "In our test of r²SCAN near 300 K on 44 crystals that are bonded in three dimensions, it lay typically 13% above single crystals' measured values and 50% above polycrystals', and one in ten was off by a factor of 2. None of those was a metal or a magnet, or held hydrogen."}, "notes": ["The crystal is taken as perfectly ordered, and any mixing of its elements on one kind of site, as in a solid solution, would usually lower the conductivity, and greatly if their masses differ widely.", "The conductivity is a mean over directions, for the perfect lattice as it is at 0 K, whether or not that survives to this temperature.", "The force constants were fitted to the forces in 142 randomly displaced supercells, with Born charges found by perturbation theory with PBEsol+U, on the crystal as relaxed in that, with a U of 3.9 eV on Mn and 6.2 eV on W.", "The forces are those of the ferromagnetic state that was calculated, at 0 K. Heat that the spins carry is left out, and so is their scattering of phonons. That scattering would lower the lattice's part, above all where the spins are disordered. In our test at 300 K, MnF₂, MnO and MnTe, and NiO and Fe₂O₃ with a U, came out at 0.7 to 1.4 times their measured conductivities, but Cr₂O₃ at 3.4 times.", "The strongest bonds set the cubic forces' share, which says little of a loosely held atom.", "The carriers' medians are weighted by the heat that each mode carries, and that of the free path needn't be the product of the other two. These medians follow whichever modes still carry the heat, so more scattering can raise them.", "Branches are counted from the lowest at each wavevector.", "The phonons' mesh has 350 wavevectors, and a listed mode's share of the heat is that of all its equivalent wavevectors together. The modes nearest Γ also stand for the longer waves that the mesh misses, so their shares, and those of the lowest frequencies, depend on the mesh.", "Tunnelling between branches is in the conductivity, and is left out of the shares of the heat and of the medians.", "The heat capacity and the diffusivity too are the vibrations' alone.", "Wavevectors q are in the reciprocal axes of the conventional cell.", "The vibrations are calculated without spin–orbit coupling, which can shift them with such heavy atoms.", "The remaining notes are on the crystal's structure and ground state.", "In our tests on oxides, the gap in r²SCAN with a U missed measured ones by 0.5 eV on average, and was about as often too wide as too narrow.", "r²SCAN+U can choose the wrong magnetic order, or give one to a crystal that really has none.", "With a U, an order of the d orbitals can distort a crystal far more than it really does."], "caution": "The crystal's structure or ground state is in some doubt; see the notes after the results.", "structure": {"cell": {"a": 5.125, "b": 9.182, "c": 9.994, "beta": 91.13}, "sites": [["Bi", "4a", 0, 0.0062, 0], ["Mn", "4a", 0.0066, 0.3346, 0.2725], ["W", "4a", 0.0079, 0.336, 0.7559], ["O", "4a", 0.1242, 0.4787, 0.6452], ["O", "4a", 0.1843, 0.186, 0.6688], ["O", "4a", 0.1847, 0.1939, 0.1653], ["O", "4a", 0.2948, 0.3322, 0.883], ["O", "4a", 0.3233, 0.3172, 0.3754], ["O", "4a", 0.363, 0.0024, 0.3646]], "relaxed_in": "r²SCAN+U (U = 1.7 eV on Mn and 3 eV on W)", "starting_structure": "a calculated one from the Alexandria database"}, "values": {"conductivity_W_per_m_K": 1.9, "conductivity_by_axis_W_per_m_K": {"a": 2.2, "b": 1.9, "c": 1.6}, "isotopically_pure_conductivity_W_per_m_K": 1.9, "conductivity_in_100_nm_grains_W_per_m_K": 1.6, "conductivity_by_axis_within_one_100_nm_grain_W_per_m_K": {"a": 1.9, "b": 1.7, "c": 1.3}, "frequency_below_which_heat_is_carried_in_100_nm_grains_cm-1": {"50%": 54, "90%": 287}, "percent_of_heat_by_the_lowest_three_branches_in_100_nm_grains": 53, "lattice_thermal_diffusivity_mm2_per_s": 0.77, "isochoric_heat_capacity_MJ_per_m3_K": 2.46, "heat_carriers": {"median_free_path_nm": 13, "median_speed_km_per_s": 1.9, "median_lifetime_ps": 6.4, "percent_of_heat_capacity_that_carries_half_the_heat": 0.86}, "frequency_below_which_heat_is_carried_cm-1": {"50%": 48, "90%": 251}, "percent_of_heat_by_frequency_cm-1": {"0 to 50": 54, "50 to 100": 26, "100 to 150": 5, "150 to 200": 2, "200 to 250": 3, "250 to 300": 2, "300 to 350": 2, "350 to 400": 2, "over 400": 4}, "percent_of_heat_by_branch": {"1": 20, "2": 22, "3": 19, "4": 6, "5": 6, "6": 3, "7 to 54": 24}, "modes_that_carry_the_most_heat": [{"branch": 3, "at": "q = (0, 0, 1/5)", "equivalent_wavevectors": 2, "frequency_cm-1": 28, "speed_km_per_s": 4.1, "lifetime_ps": 22, "percent_of_heat": 4.0}, {"branch": 1, "at": "q = (0, 1/5, 1/5)", "equivalent_wavevectors": 4, "frequency_cm-1": 22, "speed_km_per_s": 2.3, "lifetime_ps": 34, "percent_of_heat": 3.8}, {"branch": 3, "at": "q = (0, 1/5, 0)", "equivalent_wavevectors": 2, "frequency_cm-1": 34, "speed_km_per_s": 4.6, "lifetime_ps": 14, "percent_of_heat": 3.5}, {"branch": 2, "at": "q = (1/7, 0, 0)", "equivalent_wavevectors": 2, "frequency_cm-1": 28, "speed_km_per_s": 2.8, "lifetime_ps": 24, "percent_of_heat": 3.2}, {"branch": 3, "at": "q = (0, 1/5, 1/5)", "equivalent_wavevectors": 4, "frequency_cm-1": 46, "speed_km_per_s": 3.9, "lifetime_ps": 8.6, "percent_of_heat": 2.7}, {"branch": 3, "at": "q = (1/7, 0, 0)", "equivalent_wavevectors": 2, "frequency_cm-1": 48, "speed_km_per_s": 4.6, "lifetime_ps": 7.0, "percent_of_heat": 2.5}, {"branch": 2, "at": "q = (0, 1/5, 0)", "equivalent_wavevectors": 2, "frequency_cm-1": 23, "speed_km_per_s": 2.9, "lifetime_ps": 21, "percent_of_heat": 2.1}, {"branch": 2, "at": "q = (0, 1/5, 1/5)", "equivalent_wavevectors": 4, "frequency_cm-1": 25, "speed_km_per_s": 2.6, "lifetime_ps": 13, "percent_of_heat": 1.8}], "heat_capacity_weighted_anharmonic_linewidth_percent_of_frequency": 3.5, "cubic_forces_at_classical_thermal_displacements_percent_of_harmonic": 15, "four_phonon_percent_of_heat_carrying_phonons_scattering": 11, "tunnelling_percent_of_conductivity": 26}, "ground_state": {"method": "r²SCAN+U", "program": "dft", "energy_above_hull_meV_per_atom": 47, "magnetic_order": "ferromagnetic", "kind_of_order_is_decided_in_this_method": false}, "notes_on_the_results": {"notes": ["The conductivity would be 10% higher without four-phonon scattering, and unchanged in the relaxation-time approximation.", "Our own correction for the longest sound waves, which phono3py's mesh samples poorly, gives 11% of the conductivity.", "The grains' walls are taken to scatter every phonon. The conductivity in grains includes 0.50 W/(m K) of tunnelling, which was calculated again with the walls' scattering added to the modes' widths. The values by axis within one grain include tunnelling.", "Tunnelling isn't calculated again for the mean values without four-phonon scattering and with one isotope of each element, but is held at 0.50 W/(m K).", "By the fitted force constants, the lowest optical mode at Γ is 53 cm⁻¹, moving the atoms mostly along a, with 68% of its kinetic energy on Bi and 17% on W; and the lowest mode of the waves that double the cell, at q = (1/2, 1/2, 0), is 35 cm⁻¹, with 63% of its kinetic energy on Bi and 26% on W. Under 40 cm⁻¹ the fit can be off by tens of cm⁻¹, and can hide a weak instability. A mode can be low because its atoms are heavy, so these shares needn't show which atom is held most loosely.", "A separate calculation of its harmonic spectrum, by frozen waves, found no imaginary mode at its own wavevectors.", "The remaining notes are on the crystal's structure and ground state.", "The crystal's relaxation began in space group P-31c with 18 atoms in the primitive cell, and didn't keep that symmetry.", "The magnetic order is undecided, since the lowest states are too close to rank with confidence.", "The gap depends on the order: in r²SCAN+U and on the same k-points, another state, with opposed spins and no net moment, has a gap that is 0.14 eV wider."]}, "run_times": {"this_property": ["Drawing of randomly displaced supercells: 4 s on 4 vCPUs (AMD EPYC).", "r²SCAN+U single point, 146 runs (spin-polarised): from 12 s (54 atoms, 2×2×2 k-mesh) to 86 s (90 atoms, 12 k-points) on 16 vCPUs (AMD EPYC), summing to 1.8 h.", "PBEsol+U single point, 4 runs (18 atoms, spin-polarised): from 11 s (24 k-points, light settings) to 30 s (48 k-points) on 4 vCPUs (AMD EPYC), summing to 71 s.", "PBEsol+U single point (18 atoms, 160 k-points, spin-polarised): 19 s on 16 vCPUs (AMD EPYC).", "PBEsol+U search for the lowest filling of the orbitals, 2 runs (18 atoms, 12 k-points, spin-polarised, light settings): 13 s each on 4 vCPUs (AMD EPYC).", "PBEsol+U relaxation (18 atoms, 48 k-points, spin-polarised, 9 steps): 30 s on 16 vCPUs (AMD EPYC).", "PBEsol+U single point with band energies, 3 runs (18 atoms, 160 k-points, spin-polarised): from 20 s (bands at 25 k-points) to 33 s (bands at 79 k-points) on 16 vCPUs (AMD EPYC), summing to 76 s.", "PBEsol+U DFPT permittivity and Born charges with their ground state (18 atoms, 96 k-points, further k-points of its own for the field's response, spin-polarised): 91 s on 16 vCPUs (AMD EPYC).", "phono3py and FourPhonon, phonon Boltzmann transport with three-phonon scattering and randomly sampled four-phonon processes, after a fit of force constants to given forces (18 atoms, 350 three-phonon q-points): 8.2 min on 16 vCPUs (Intel Xeon).", "Together these used 31 vCPU-hours."]}}